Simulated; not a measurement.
{"formula": "Cu2O", "space_group": "Pn-3m", "property": "a dopant's or impurity's charge states, levels and formation energy", "of": {"defect": "interstitial Ag"}, "series": ["Guests between the atoms in Cu2O (Pn-3m)", "Ag between the atoms in different crystals"], "results": {"r²SCAN": {"method": {"name": "r²SCAN supercell at one k-point, searched from several starting structures in PBEsol, with more supplied afterwards, corrected for its size, and set against HSE06's band edges, with the energies of the states that are stable or nearly so from a larger supercell of 120 atoms", "program": "VASP 6.6.1 for the supercells and the alignment of the band edges, and our DFT code for the host's permittivities, gap in HSE06 and competing phases, with our own scripts for the search, the relaxations and the size correction", "known_error": "As it's run here, against 10 measured levels of interstitials (all in Si or Ge), this method was 0.08 eV off on average, or 7% of the gap (18% at worst), where guessing mid-gap is 27% off. Any that it didn't find in the gap (2) count as at its edge. That passed our mark. As it's run here, against 33 measured levels of 4d and 5d metals on a site (21 in Si or Ge), this method was 0.18 eV off on average, or 14% of the gap (35% at worst), and mostly too high, where guessing mid-gap is 26% off. Any that it didn't find in the gap (5) count as at its edge. That passed our mark. The tests of the method as it's run here weren't blind: the calculation, and our rules for which values count, were refined after results on those cases had been seen, though nothing was fitted to them. Formation energies were checked only for 8 interstitial 3d metals in Si, and were 0.43 eV (16%) from measured ones on average, and mostly too low.", "formation_energies": "They are VASP's, all raised by 0.07 eV, which is our DFT code's difference from it on single points at a charge of +1, each with its own elements. That is because VASP's PAW files here are lighter."}, "values": {"host_band_gap_in_HSE06_eV": 2.03, "stable_charges": [1, 0, -1], "transition_levels": [{"charges": "+1/0", "above_valence_band_eV": 1.06, "below_conduction_band_eV": 0.97}, {"charges": "0/-1", "above_valence_band_eV": 1.45, "below_conduction_band_eV": 0.58}], "formation_energy_with_fermi_level_at_valence_band_top_eV": {"+1": 1.34, "0": 2.4, "-1": 3.84}, "formation_energy_with_fermi_level_in_mid_gap_eV": 2.35, "growth_for_these_energies": {"favours_the_defect": "most", "chemical_potentials_from_elements_at_0_K_eV": {"Ag": 0.0}, "in_equilibrium_with": ["elemental Ag"]}, "unpaired_electrons": {"+1": 0, "0": 1, "-1": 0}}, "bader_charges": {"method": "Bader's partition of r²SCAN's density in our DFT code, on VASP's structures and spins, in units of e. They are usually much smaller than formal charges.", "by_the_cell's_charge": {"+1": {"guest": 0.19, "nearest_neighbours": [{"element": "Cu", "count": 6, "mean_charge": 0.59, "in_the_perfect_crystal": 0.57}, {"element": "O", "count": 2, "mean_charge": -1.12, "in_the_perfect_crystal": -1.15}]}, "0": {"guest": 0.01, "nearest_neighbours": [{"element": "Cu", "count": 7, "mean_charge": 0.52, "in_the_perfect_crystal": 0.57}, {"element": "O", "count": 2, "mean_charge": -1.11, "in_the_perfect_crystal": -1.15}]}, "−1": {"guest": -0.1, "nearest_neighbours": [{"element": "Cu", "count": 7, "mean_charge": 0.48, "in_the_perfect_crystal": 0.57}, {"element": "O", "count": 2, "mean_charge": -1.13, "in_the_perfect_crystal": -1.15}]}}}, "second_code": {"method": "Our DFT code repeated the stable states in r²SCAN as single points on VASP's structures and spins, with its own PAW files and its own energies of the elements. It then searched each for a lower electronic state, with the spin free and the atoms held. The structures, the band edges, any change in a larger supercell and any hydrogen-like estimate are taken from the first calculation, so those aren't checked.", "levels_above_valence_band": {"(+1/0)": {"VASP_eV": 1.06, "dft_eV": 1.04, "difference_as_percent_of_the_gap": -1.0}, "(0/−1)": {"VASP_eV": 1.45, "dft_eV": 1.47, "difference_as_percent_of_the_gap": 0.8}}, "formation_energy_from_the_elements_in_mid_gap": {"VASP_eV": 2.29, "dft_eV": 2.35, "difference_as_percent": 2.9}, "search_by_charge": {"+1": "It found no state more than 0.05 eV lower.", "0": "It found no state more than 0.05 eV lower.", "−1": "It found no state more than 0.05 eV lower."}}, "g0w0": {"method": "Our DFT code ran G₀W₀ from r²SCAN, without spin–orbit coupling, on the host's own cell, with a k-mesh of 4×4×4, and on the defect's closed shells, with the supercell's 54 sites and one k-point. A closed shell's quasiparticle gives the level with the atoms held, and our own code corrects that for the cell's size, taking its charge as a point. VASP's energy of the relaxation that follows is added where an electron leaves, and subtracted where one arrives. A level that takes several electrons at once is the mean of its steps. These levels weren't converged in the cell's size or checked against measurements, and a d or f level can depend strongly on the functional from which G₀W₀ starts.", "host's_gap_eV": 1.7, "levels": {"(+1/0)": {"r²SCAN's_level_as_percent_of_HSE06's_gap": 52, "G₀W₀'s_level_above_its_valence_band_eV": 0.8, "as_percent_of_its_gap": 47, "steps": [{"from_charge": 1, "to_charge": 0, "G₀W₀'s_level_with_the_atoms_held_eV": 1.09, "r²SCAN's_relaxation_energy_eV": 0.23, "note": "That relaxation is to the final state as relaxed again from its copy nearest the initial structure. The further fall is probably an artefact of this supercell and its k-point. It enters the level as a relaxation does, since the larger supercell's change counts from the orientation as found.", "change_in_a_larger_supercell_eV": 0.11}]}, "(0/−1)": {"r²SCAN's_level_as_percent_of_HSE06's_gap": 71, "G₀W₀'s_level_above_its_valence_band_eV": 1.22, "as_percent_of_its_gap": 72, "steps": [{"from_charge": -1, "to_charge": 0, "G₀W₀'s_level_with_the_atoms_held_eV": 1.1, "r²SCAN's_relaxation_energy_eV": 0.07, "change_in_a_larger_supercell_eV": 0.05}]}}}}, "HSE06": {"method": {"name": "HSE06 supercell at one k-point, with the atoms relaxed from where r²SCAN left them after a search in PBEsol, and also from where the other hybrid did, and from the structures that were supplied afterwards, and corrected for its size, with r²SCAN's changes of energy in a larger supercell of 120 atoms", "program": "Our DFT code, after the semilocal runs in VASP 6.6.1, with our own scripts for the search, the relaxations and the size correction", "known_error": "As it's run here, against 9 measured levels of interstitials (all in Si or Ge), this method was 0.13 eV off on average, or 12% of the gap (28% at worst), where guessing mid-gap is 26% off. Any that it didn't find in the gap (2) count as at its edge. That missed our pass mark, since it lacked over a fifth of the levels. It gave no value for 1 more. As it's run here, against 33 measured levels of 4d and 5d metals on a site (21 in Si or Ge), this method was 0.12 eV off on average, or 10% of the gap (32% at worst), and mostly too high, where guessing mid-gap is 26% off. Any that it didn't find in the gap (6) count as at its edge. That passed our mark. The tests of the method as it's run here weren't blind: the calculation, and our rules for which values count, were refined after results on those cases had been seen, though nothing was fitted to them."}, "values": {"host_band_gap_eV": 2.03, "stable_charges": [1, 0, -1], "transition_levels": [{"charges": "+1/0", "above_valence_band_eV": 1.21, "below_conduction_band_eV": 0.82}, {"charges": "0/-1", "above_valence_band_eV": 1.37, "below_conduction_band_eV": 0.66}], "capture_of_a_carrier": {"charge_before": 0, "captures": "hole", "zero_phonon_line_eV": 1.21, "relaxation_energy_eV": 0.58, "mean_phonon_energy_meV": null, "huang_rhys_factor": null, "classical_barrier_to_nonradiative_capture_eV": null, "emission_peak_if_radiative_eV": 0.63, "emission_width_at_300_K_eV": null}}}, "DD-RSH-CAM": {"method": {"name": "DD-RSH-CAM supercell at one k-point, with the atoms relaxed from where r²SCAN left them after a search in PBEsol, and also from where the other hybrid did, and from the structures that were supplied afterwards, and corrected for its size, with r²SCAN's changes of energy in a larger supercell of 120 atoms", "program": "Our DFT code, after the semilocal runs in VASP 6.6.1, with our own scripts for the search, the relaxations and the size correction", "known_error": "As it's run here, against 9 measured levels of interstitials (all in Si or Ge), this method was 0.23 eV off on average, or 20% of the gap (54% at worst), and mostly too high, where guessing mid-gap is 26% off. Any that it didn't find in the gap (2) count as at its edge. That missed our pass mark, since it lacked over a fifth of the levels. It gave no value for 1 more. As it's run here, against 31 measured levels of 4d and 5d metals on a site (21 in Si or Ge), this method was 0.17 eV off on average, or 13% of the gap (32% at worst), and mostly too high, where guessing mid-gap is 25% off. Any that it didn't find in the gap (6) count as at its edge. That passed our mark. It gave no value for 2 more. The tests of the method as it's run here weren't blind: the calculation, and our rules for which values count, were refined after results on those cases had been seen, though nothing was fitted to them."}, "values": {"host_band_gap_eV": 2.34, "stable_charges": null, "transition_levels": [{"charges": "+1/0", "above_valence_band_eV": null, "below_conduction_band_eV": null}, {"charges": "0/-1", "above_valence_band_eV": null, "below_conduction_band_eV": null}]}}}, "formation_energy_from_the_elements_in_mid_gap": {"about": "The guest comes from its element at 0 K, and any atom that it replaces returns to its own, so no compound limits their chemical potentials. The Fermi level is in the middle of HSE06's gap, and each method has its own lowest charge there. The elements have r²SCAN's structures and magnetic orders in each method, but for weak moments and moves worth under 0.05 eV, and any change that r²SCAN found in a larger supercell is added in each, unless the notes on HSE06 say otherwise. Unless it's noted otherwise, the r²SCAN and rev-vdW-DF2 values are VASP's, shifted by our DFT code's difference from it on single points in r²SCAN. The HSE06 value comes from the same code and supercells as its levels, with no dispersion forces. The rev-vdW-DF2 value comes from single points in VASP on r²SCAN's structures and spins, at each charge within 0.5 eV of the lowest in r²SCAN. HSE06's and rev-vdW-DF2's formation energies haven't been checked against measurements. The charge in mid-gap is +1 in r²SCAN, +1 in HSE06, 0 in rev-vdW-DF2.", "r²SCAN": {"program": "VASP, shifted towards our DFT code", "charge": 1, "energy_eV": 2.35}, "HSE06": {"program": "our DFT code", "charge": 1, "energy_eV": 3.3, "by_charge_with_fermi_level_at_valence_band_top_eV": {"+1": 2.28, "0": 3.49, "−1": 4.87}}, "rev-vdW-DF2": {"program": "VASP, shifted towards our DFT code", "charge": 0, "energy_eV": 2.45}, "agreement": {"on_the_sign": "they agree", "spread_eV": 0.95, "spread_as_percent_of_the_mean_size": 35}}, "explaining_quantities": {"about": "These are for the first supercell, and the charges that came out stable, except those whose energy is only an estimate. Each functional relaxes from the last one's structure, and stops once it's predicted to gain under 8 meV more (16 in r²SCAN, after its first step), so distances may be a few hundredths of an Å off its own minimum, or still the last one's. One k-point can split bonds that should be equal, by as much as 6% for a soft centre in a narrow gap, and so a splitting of that size doesn't show a real distortion. A guest's move off its site may be false too. Orbitals are Kohn–Sham ones at the supercell's one k-point, which misses the band edges, and count from that functional's own valence-band top with no correction for the cell's charge, so they aren't transition levels. The nearest atoms needn't all be bonded.", "host_band_edges_on_r²SCAN's_structure_with_the_mean_potentials_aligned": {"r²SCAN": {"valence_band_top_eV": 0.0, "conduction_band_bottom_eV": 0.79}, "HSE06": {"valence_band_top_eV": -0.82, "conduction_band_bottom_eV": 1.21}}, "host_static_permittivity_in_r²SCAN_principal_values": [9.2, 9.2, 9.2], "r²SCAN": {"moments_and_shares": "within VASP's atomic spheres", "by_charge": {"+1": {"nearest_atoms_Å": {"Cu": [2.44, 2.47, 2.5, 2.53, 2.56, 2.59], "O": [2.46, 2.48]}, "largest_move_of_a_host_atom_Å": 0.67, "the_cell's_moment_μB": 0, "highest_filled_orbital": {"eV": -0.17, "percent_on_the_guest": 1}, "lowest_empty_orbital": {"eV": 0.65, "percent_on_the_guest": 10}}, "0": {"nearest_atoms_Å": {"Cu": [2.44, 2.56, 2.58, 2.59, 2.6, 2.77, 2.9, 3.0], "O": [2.7, 2.82]}, "largest_move_of_a_host_atom_Å": 1.41, "the_cell's_moment_μB": 1, "moment_on_the_guest_μB": 0.03, "highest_filled_orbital": {"eV": 0.13, "percent_on_the_guest": 4}, "lowest_empty_orbital": {"eV": 0.45, "percent_on_the_guest": 4}}, "-1": {"no_atom_moved_in_this_functional": true, "nearest_atoms_Å": {"Cu": [2.44, 2.59, 2.61, 2.63, 2.64, 2.65, 2.87, 2.99], "O": [2.84, 2.86]}, "largest_move_of_a_host_atom_Å": 1.54, "the_cell's_moment_μB": 0, "highest_filled_orbital": {"eV": 0.38, "percent_on_the_guest": 4}, "lowest_empty_orbital": {"eV": 1.11, "percent_on_the_guest": 5}}}}, "HSE06": {"moments_and_shares": "Hirshfeld's and Voronoi's, in our DFT code", "by_charge": {"+1": {"nearest_atoms_Å": {"O": [2.34, 2.37], "Cu": [2.44, 2.44, 2.47, 2.52, 2.56, 2.57]}, "largest_move_of_a_host_atom_Å": 0.64, "the_cell's_moment_μB": 0, "highest_filled_orbital": {"eV": -0.16, "percent_on_the_guest": 1}, "lowest_empty_orbital": {"eV": 1.86, "percent_on_the_guest": 12}}, "0": {"nearest_atoms_Å": {"Cu": [2.46, 2.57, 2.58, 2.58, 2.62, 2.7, 2.94, 3.04], "O": [2.5, 2.78]}, "largest_move_of_a_host_atom_Å": 1.25, "the_cell's_moment_μB": 1, "moment_on_the_guest_μB": 0.06, "highest_filled_orbital": {"eV": 0.41, "percent_on_the_guest": 8}, "lowest_empty_orbital": {"eV": 1.53, "percent_on_the_guest": 9}}, "-1": {"nearest_atoms_Å": {"Cu": [2.41, 2.56, 2.59, 2.61, 2.61, 2.66, 2.91], "O": [2.73, 2.78]}, "largest_move_of_a_host_atom_Å": 1.47, "the_cell's_moment_μB": 0, "highest_filled_orbital": {"eV": 0.72, "percent_on_the_guest": 8}, "lowest_empty_orbital": {"eV": 2.27, "percent_on_the_guest": 9}}}}, "DD-RSH-CAM": {"moments_and_shares": "Hirshfeld's and Voronoi's, in our DFT code", "by_charge": {"+1": {"is_settled": false, "nearest_atoms_Å": {"O": [2.28, 2.32], "Cu": [2.43, 2.44, 2.46, 2.53, 2.57, 2.57]}, "largest_move_of_a_host_atom_Å": 0.63, "the_cell's_moment_μB": 0, "highest_filled_orbital": {"eV": -0.12, "percent_on_the_guest": 1}, "lowest_empty_orbital": {"eV": 2.25, "percent_on_the_guest": 12}}, "0": {"is_settled": false, "nearest_atoms_Å": {"Cu": [2.44, 2.44, 2.47, 2.52, 2.56, 2.58], "O": [2.47, 2.48]}, "largest_move_of_a_host_atom_Å": 0.67, "the_cell's_moment_μB": 1, "moment_on_the_guest_μB": 0.08, "highest_filled_orbital": {"eV": 1.49, "percent_on_the_guest": 21}, "lowest_empty_orbital": {"eV": 3.08, "percent_on_the_guest": 5}}, "-1": {"is_settled": false, "nearest_atoms_Å": {"Cu": [2.44, 2.58, 2.61, 2.61, 2.61, 2.66, 2.95], "O": [2.58, 2.74]}, "largest_move_of_a_host_atom_Å": 1.4, "the_cell's_moment_μB": 0, "highest_filled_orbital": {"eV": 1.02, "percent_on_the_guest": 11}, "lowest_empty_orbital": {"eV": 2.83, "percent_on_the_guest": 5}}}}}, "structure": {"host": {"relaxed_in": "r²SCAN", "relaxed_by": "our DFT code", "origin_choice": 2, "cell": {"a": 4.247}, "sites": [["Cu", "4b", 0, 0, 0], ["O", "2a", 0.25, 0.25, 0.25]], "starting_structure": "a measured one from the Crystallography Open Database"}, "defect_in_r²SCAN": {"supercell_vectors_Å": [[0.0, -4.247, -8.493], [-8.493, 0.0, 4.247], [-4.247, 8.493, 0.0]], "the_16_nearest_atoms_from_the_guest_by_charge_Å": {"+1": [["Cu", -0.5, 2.35, 0.41], ["O", 1.26, -1.63, -1.34], ["Cu", 2.39, -0.6, -0.2], ["O", -1.59, 1.19, 1.48], ["Cu", 0.13, -0.55, -2.43], ["Cu", -0.5, 0.01, 2.48], ["Cu", -2.54, 0.04, 0.32], ["Cu", 0.09, -2.58, -0.23], ["O", 0.8, 2.89, -0.82], ["Cu", 1.84, 1.79, -1.9], ["O", 2.98, 0.64, 1.07], ["O", -1.07, 0.76, -3.01], ["Cu", 1.9, 1.75, 2.08], ["Cu", -2.18, 1.8, -1.92], ["O", 0.7, -1.24, 3.14], ["O", -3.18, -1.15, -0.96]], "0": [["Cu", -2.44, -0.14, 0.0], ["Cu", 0.91, 2.35, -0.44], ["Cu", 0.98, -0.32, 2.37], ["Cu", 0.92, 0.16, -2.42], ["Cu", 1.04, -2.38, 0.16], ["O", 0.14, 1.78, -2.02], ["Cu", -1.72, 1.46, -1.61], ["O", 2.09, -1.37, 1.31], ["Cu", 2.89, -0.18, 0.12], ["Cu", -1.32, 1.81, 1.99], ["Cu", -1.35, -2.04, -2.01], ["O", -2.57, -1.44, 1.38], ["O", -0.18, 0.9, 3.14], ["O", -0.08, -3.07, -1.15], ["Cu", -1.26, -2.32, 2.29], ["O", 1.82, 3.02, 1.03]], "-1": [["Cu", -2.43, -0.22, -0.08], ["Cu", 0.98, 2.34, -0.51], ["Cu", 1.03, -0.31, 2.37], ["Cu", 1.11, -2.38, 0.11], ["Cu", 1.0, 0.19, -2.44], ["Cu", -1.59, 1.35, -1.63], ["O", 0.24, 1.85, -2.13], ["O", 2.12, -1.39, 1.32], ["Cu", 2.86, -0.19, 0.1], ["Cu", -1.27, 1.82, 2.0], ["Cu", -1.3, -1.99, -2.03], ["O", -0.13, 0.91, 3.14], ["O", 0.02, -3.05, -1.24], ["O", -2.62, -1.48, 1.37], ["Cu", -1.28, -2.33, 2.27], ["O", 1.86, 3.01, 0.98]]}}}, "notes": {"on all the methods": ["Charges from +3 to −1 were calculated, in a supercell of 54 atoms whose images lie 9.5 Å apart. There, at one mean-value k-point, away from Γ, VASP relaxed 29 defect structures with PBEsol, and then, with r²SCAN, the best at each charge that the defect held. A relaxation stops, often at its first step in the second functional, once it is predicted to gain under 4 meV more in the first or 8 meV in the second (16 after its first step), and that gain is counted. One that runs out of steps may have up to 50 meV left. The size correction (after Kumagai and Oba) uses a static permittivity of 9.2. Of the structures in PBEsol, 16 began from random places, at charges of +1 and 0. Where PBEsol left other forms near the best there, the lowest few were relaxed in r²SCAN too. Last, three in PBEsol began from the best structure of a nearby charge. That stage found no clearly lower state that is counted. Since the first supercell's size can decide between close structures, one more of them, at a charge of +1, was relaxed in r²SCAN in a larger one too. No clearly lower state came of that. After all that, two more structures were supplied, since other runs of ours suggested a lower state or a further stable charge. At 0 and −1 there were two that we had reached by relaxations, at this charge or others, from a structure that a separate search of ours by DFT had found for the same defect in another supercell. Each was relaxed in r²SCAN in the first supercell and, if it was sound there, in the larger one, which decides. That lowered r²SCAN's own state by 0.25 eV at 0 and 1.46 eV at −1. Each form that we had reached so was also tried in PBEsol at any nearby charge where it seemed promising, and only the best were supplied.", "But for what was supplied, only its likeliest places and some random ones were calculated, so a lower one may have been missed.", "A guest that takes a host atom's site, and leaves that atom between the others, can count as this defect too, but the search often misses such forms. The values aren't compared with those of the two as separate defects, which may cost less.", "Only the nearest neighbours are listed, so longer bonds may be left out.", "Every value leaves out spin–orbit coupling, which in r²SCAN narrows the host's gap by 0.09 eV (11%).", "The host was relaxed with its symmetry kept. On a coarser k-mesh that both codes took, VASP's gap with the supercell's PAW files differs from our DFT code's in HSE06 by +0.007 eV (+0.4%), and in DD-RSH-CAM by +0.018 eV (+0.8%).", "DD-RSH-CAM's share of exact exchange comes from the electronic permittivity in r²SCAN, and wasn't made self-consistent. Fitted to the screening in the random-phase approximation on r²SCAN's bands, its inverse range is 1.37 Å⁻¹.", "The search can still miss a lower structure. In 91 settled defects of a random sample, twelve further random starting structures at each charge that they held lowered the least energy at some Fermi level by over 0.1 eV in 11, in r²SCAN's first supercell. The median of those falls was 0.4 eV (17% of the gap), and the largest 1.9 eV. Counting unstable charges too, 27 of 424 states fell by over 0.1 eV. This record's values include no such further random structures.", "To scale any error here, 0.1 eV is 4.9% of this crystal's gap in HSE06. The tests and other runs of ours that the methods' notes cite mostly used earlier builds of the programs."], "on r²SCAN": ["Aligned by the mean electrostatic potential, HSE06's valence-band top lies 0.82 eV below r²SCAN's, and its conduction-band bottom 0.42 eV above r²SCAN's, whose gap is 0.79 eV with the supercell's settings. Unless it is said below, a deep level stays put while those edges move, so its depth changes by that edge's shift.", "With r²SCAN, VASP also relaxed the states that are stable or nearly so in a larger supercell, of 120 atoms whose images lie 12.7 Å apart, and corrected them likewise. That changed their energies by −0.08 eV at +1, +0.04 eV at 0 and +0.09 eV at −1. The results include those changes, while the structures and the relaxation that follows a capture are the first cell's. Any other charge takes the change of the nearest one that was repeated. Counting from the valence-band top, the first cell alone gave (+1/0) at 0.95 eV; (0/−1) at 1.40 eV. A still larger cell might move (+1/0) by up to as much again, either way.", "At a charge of +1, it has 6 Cu at 2.44 to 2.59 Å and 2 O at 2.47 Å. At a charge of 0, with one unpaired electron and 51% of the atoms' spin on three Cu and one O, it has 7 Cu at 2.44 to 2.90 Å and 2 O at 2.70 to 2.82 Å, and one O atom has moved 1.4 Å away from it. At a charge of −1, it has 7 Cu at 2.44 to 2.87 Å and 2 O at 2.85 Å, and one O atom has moved 1.5 Å away from it.", "At a charge of 0 the defect can capture a hole from the valence-band top, which frees 1.06 eV. Its luminescence isn't settled, since too much of its relaxation depends on how the final state lies in the supercell. The atoms then move, by 18.5 amu^½ Å in mass-weighted distance. Any error in HSE06's gap passes into these energies. So this capture's relaxation may include a step from one well to another, which one pair of parabolas doesn't describe, and no phonon energy, Huang–Rhys factor, barrier or width is given. The two charges' structures weren't found in matching places and orientations, and copies that are alike in the crystal can differ in energy in this supercell at its one k-point. So the final state was relaxed again from its copy nearest the initial structure, and ended 0.11 eV higher.", "Where Ag has a partly filled d or f shell, its levels are less sure, since r²SCAN misplaces such a shell.", "The chemical potentials rest on energies at 0 K in r²SCAN, by our DFT code, of the elements, the host and any competing phases, each relaxed within its symmetry and searched for lower magnetic states in small cells. Those phases were picked from lists of known and predicted crystals by earlier calculations and learned potentials' estimates, so one may have been missed. Unmeasured cells that seem to be only the host with a little of the guest weren't counted."], "on HSE06": ["Our DFT code then relaxed the perfect cell and six of the defect's structures in HSE06, on the same lattice. The perfect cell's atoms moved by up to 0.01 Å, which gained 0.01 eV, and the defect's structures were given the same moves beforehand. The valence-band top is the perfect cell's highest level, moved by HSE06's step from its k-point to the true top, and the gap of 2.0 eV is HSE06's by our DFT code.", "At each structure's end our DFT code searched for a lower electronic state, with the net spin free. The atoms were held in that search, so it can miss a state that is lower only once they have moved. For the states that count it found none more than 0.03 eV lower.", "At a charge of −1 the defect was also relaxed from the structure and spin that it has in DD-RSH-CAM, which gave no clearly lower state that it holds tightly. Last, this hybrid relaxed the defect straight from each supplied structure. At 0 and −1 that gave the state that counts, whose gain on relaxing is from there.", "With r²SCAN, VASP also relaxed the states that are stable or nearly so in a larger supercell, of 120 atoms whose images lie 12.7 Å apart, and corrected them likewise. That changed their energies by −0.08 eV at +1, +0.04 eV at 0 and +0.09 eV at −1. HSE06 wasn't run in that cell, and its energies at those charges are given the same changes. A still larger cell might move a level by up to as much again, either way. Any other charge takes the change of the nearest one that was repeated.", "As the Fermi level rises through the gap, the defect's charge goes from +1 to 0, then −1. (+1/0) lies 1.21 eV above the valence-band top and 0.82 eV below the conduction-band bottom. (0/−1) lies 1.37 eV above the valence-band top and 0.66 eV below the conduction-band bottom.", "Counting from the valence-band top, the study from r²SCAN's energies, in the same gap, has (+1/0) at 1.06 eV; (0/−1) at 1.45 eV.", "At a charge of +1, it has 2 O at 2.36 Å and 6 Cu at 2.44 to 2.57 Å. At a charge of 0, with one unpaired electron and 57% of the atoms' spin on four Cu and one O, it has 7 Cu at 2.46 to 2.94 Å and 2 O at 2.50 to 2.78 Å, and one O atom has moved 1.2 Å away from it. At a charge of −1, it has 7 Cu at 2.41 to 2.91 Å and 2 O at 2.73 to 2.78 Å, and one O atom has moved 1.5 Å away from it.", "The defect's own relaxation in HSE06 gained 0.09 eV at +1, 0.13 eV at 0 and 0.12 eV at −1.", "At a charge of 0 the defect can capture a hole from the valence-band top, which frees 1.21 eV. The atoms then move, by 17.6 amu^½ Å in mass-weighted distance, and give 0.58 eV to phonons, so the emission peaks at 0.63 eV. Of that relaxation, 0.04 eV is the correction for the cell's size, mostly for the ions' polarisation beyond it. The motion and its forces are only those within the cell. Any error in HSE06's gap passes into these energies. So this capture's relaxation may include a step from one well to another, which one pair of parabolas doesn't describe, and no phonon energy, Huang–Rhys factor, barrier or width is given. The two charges' structures weren't found in matching places and orientations, and copies that are alike in the crystal can differ in energy in this supercell at its one k-point. So the final state was relaxed again from its copy nearest the initial structure, and ended 0.08 eV higher. The forces lead towards that copy, so the relaxation and distance above are to it. This isn't the light of a transition within Ag's own d or f shells, which wasn't calculated. This hybrid's light, as it's calculated here, wasn't checked against measurement.", "Where Ag has a partly filled d or f shell, its levels are less sure, since its starting structures and spins come mostly from semilocal functionals, and a hybrid too can misplace such a shell.", "The charge 0 is stable by only 0.08 eV, which is within this method's error, so it may not be stable at all."], "on DD-RSH-CAM": ["Our DFT code then relaxed the perfect cell and six of the defect's structures in DD-RSH-CAM, on the same lattice. The perfect cell's atoms moved by up to 0.01 Å, which gained 0.01 eV, and the defect's structures were given the same moves beforehand. The valence-band top is the perfect cell's highest level, moved by DD-RSH-CAM's step from its k-point to the true top, and the gap of 2.3 eV is DD-RSH-CAM's by our DFT code. DD-RSH-CAM's share of exact exchange falls from 100% at short range to 12% at long range, which is the inverse of the crystal's electronic permittivity, and is half way between at 0.3 Å. In our tests DD-RSH-CAM gives Cu₂O its measured gap, but makes those of CuCl, CuBr and CuI 0.5 to 0.8 eV too wide.", "At each structure's end our DFT code searched for a lower electronic state, with the net spin held, since that search didn't finish in the perfect cell. The atoms were held in that search, so it can miss a state that is lower only once they have moved. For the states that count it found none more than 0.03 eV lower.", "At a charge of −1 the defect was also relaxed from the structure and spin that it has in HSE06, which gave no clearly lower state that it holds tightly. Last, this hybrid relaxed the defect straight from each supplied structure. At −1 that gave the state that counts, whose gain on relaxing is from there. At 0 that came to no usable end.", "With r²SCAN, VASP also relaxed the states that are stable or nearly so in a larger supercell, of 120 atoms whose images lie 12.7 Å apart, and corrected them likewise. That changed their energies by −0.08 eV at +1, +0.04 eV at 0 and +0.09 eV at −1. DD-RSH-CAM wasn't run in that cell, and its energies at those charges are given the same changes. A still larger cell might move a level by up to as much again, either way. Any other charge takes the change of the nearest one that was repeated. But the hybrid's state takes −0.06 eV at 0 instead, which is r²SCAN's change for another of its structures or spins.", "As the Fermi level rises through the gap, the defect's charge seems to go from +1 to 0, then −1. (+1/0) isn't settled, and came out 1.46 eV above the valence-band top and 0.88 eV below the conduction-band bottom. (0/−1) isn't settled, and came out 1.98 eV above the valence-band top and 0.36 eV below the conduction-band bottom.", "Counting from the valence-band top, the study from r²SCAN's energies, in HSE06's gap of 2.0 eV, has (+1/0) at 1.06 eV; (0/−1) at 1.45 eV. That puts (+1/0) 0.98 eV and (0/−1) 0.58 eV below HSE06's conduction-band bottom.", "At a charge of +1, it has 2 O at 2.28 to 2.32 Å and 6 Cu at 2.43 to 2.57 Å. At a charge of 0, with one unpaired electron, it has 6 Cu at 2.44 to 2.58 Å and 2 O at 2.48 Å. At a charge of −1, it has 7 Cu at 2.44 to 2.95 Å and 2 O at 2.58 to 2.74 Å, and one O atom has moved 1.4 Å away from it.", "The defect's own relaxation in DD-RSH-CAM gained 0.18 eV at +1, 0.10 eV at 0 and 0.30 eV at −1.", "The following capture's numbers are only for information, and aren't settled, since its level isn't. At a charge of 0 the defect can capture a hole from the valence-band top, which frees 1.46 eV. The atoms then move, by 2.9 amu^½ Å in mass-weighted distance, and give 0.18 eV to phonons, so the emission peaks at 1.28 eV. Of that relaxation, 0.03 eV is the correction for the cell's size, mostly for the ions' polarisation beyond it. The motion and its forces are only those within the cell. By the forces that set off that motion, the phonons' mean energy is 48 meV, and so the Huang–Rhys factor is 3.7. That makes the band 0.22 eV wide at half its height in the cold, and 0.25 eV at 300 K. The two states' parabolas cross 2.3 eV up, which is the classical barrier to capture without light. Any error in DD-RSH-CAM's gap passes into these energies.", "Where Ag has a partly filled d or f shell, its levels are less sure, since its starting structures and spins come mostly from semilocal functionals, and a hybrid too can misplace such a shell. "]}, "run_times": ["HSE06 single point, with a search for lower states, in our DFT code (54 atoms): 329 s on 8 vCPUs (AMD EPYC).", "HSE06 relaxation, with a search for lower states, in our DFT code, 6 runs (54 to 55 atoms): 165 to 4,155 s each on 8 vCPUs (AMD EPYC, Intel Xeon).", "HSE06 band edges of the host in our DFT code (6 atoms): 7 s on 16 vCPUs (AMD EPYC).", "DD-RSH-CAM single point, with a search for lower states, in our DFT code, 2 runs (54 to 55 atoms): 193 to 2,139 s each on 8 vCPUs (AMD EPYC).", "DD-RSH-CAM relaxation, with a search for lower states, in our DFT code, 6 runs (54 to 55 atoms): 234 to 3,553 s each on 8 vCPUs (AMD EPYC, Intel Xeon).", "DD-RSH-CAM band edges of the host in our DFT code (6 atoms): 8 s on 16 vCPUs (AMD EPYC).", "HSE06 relaxation, with a search for lower states, in our DFT code, 4 runs (54 to 55 atoms): 13 to 28 s each on one H100.", "HSE06 single point, with a search for lower states, in our DFT code (55 atoms): 11 s on one H100.", "DD-RSH-CAM relaxation, with a search for lower states, in our DFT code, 3 runs (54 to 55 atoms): 16 to 59 s each on one H100.", "HSE06 single point of a reference in our DFT code (1 atoms): 16 s on 8 vCPUs (AMD EPYC).", "r²SCAN single point, with a search for lower states, in our DFT code, 4 runs (54 to 55 atoms): 105 to 184 s each on 8 vCPUs (AMD EPYC 9755, Intel Xeon).", "r²SCAN single point of a reference in our DFT code (1 atoms): 4 s on 8 vCPUs (AMD EPYC).", "G₀W₀ of the host in our DFT code (6 atoms): 28 s on 16 vCPUs (Intel Xeon).", "G₀W₀ of a doped supercell in our DFT code, 2 runs (55 atoms): 96 to 113 s each on 16 vCPUs (AMD EPYC 9755)."]}